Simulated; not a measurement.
{"material": "amorphous Fe₇₅P₁₅C₁₀", "nominal_atomic_percent": {"C": 10.0, "Fe": 75.0, "P": 15.0}, "how_its_cells_were_made": "The learned potential PET-OMat-S 1.0 cooled 4 melts of about 100 atoms (starting temperature 2200 to 2400 K) at 62 to 65 K/ps, with its pressure corrected to DFT's, to 45% of their starting temperature, and then to 300 K in a few ps. VASP, in r²SCAN at one k-point, with collinear spin from a ferromagnetic start, then relaxed each glass's atoms and volume at 0 K. So fast a quench leaves more disorder than a real glass has, and the composition may really crystallise or unmix.", "cell": "Number 2 of 4. One cell's values scatter about the glass's.", "atoms_in_the_cell": {"C": 10, "Fe": 77, "P": 16}, "structure": {"method": "A learned potential's quench, relaxed in r²SCAN by VASP.", "cubic_cell_side_angstrom": 10.519, "positions_angstrom": {"C": [[0.37, 9.96, 3.84], [4.18, 10.23, 3.71], [7.23, 6.27, 3.37], [4.63, 5.28, 2.3], [2.06, 2.22, 5.9], [7.05, 6.79, 6.12], [5.71, 2.74, 9.69], [9.68, 7.79, 6.67], [6.48, 3.0, 4.62], [2.45, 4.51, 7.66]], "Fe": [[4.82, 9.06, 1.96], [3.77, 9.99, 8.57], [4.65, 1.01, 2.42], [9.55, 7.31, 8.63], [10.39, 3.87, 1.35], [5.52, 9.84, 6.69], [3.55, 1.54, 6.94], [8.86, 1.7, 1.69], [2.93, 6.38, 10.12], [2.86, 10.46, 0.53], [5.35, 6.79, 0.7], [3.76, 1.98, 9.92], [5.42, 3.35, 6.21], [7.02, 3.22, 8.02], [0.16, 10.33, 1.94], [2.3, 10.38, 3.07], [7.8, 0.77, 7.51], [0.82, 6.02, 1.45], [7.38, 1.11, 9.94], [3.08, 2.02, 4.19], [0.75, 9.47, 9.73], [5.84, 9.27, 4.15], [0.74, 4.78, 3.78], [9.1, 3.34, 3.47], [10.44, 6.85, 5.12], [5.53, 1.39, 8.25], [6.21, 5.62, 7.43], [3.45, 6.07, 7.48], [6.53, 5.11, 2.09], [9.06, 5.82, 0.24], [8.16, 9.71, 2.85], [5.31, 6.67, 3.53], [2.6, 6.43, 5.25], [2.92, 3.95, 5.79], [2.14, 3.93, 0.37], [7.72, 7.73, 4.53], [8.59, 9.45, 9.15], [6.68, 9.06, 0.28], [1.21, 7.54, 7.58], [1.76, 8.42, 1.35], [1.16, 5.21, 8.95], [0.33, 2.89, 5.33], [4.2, 3.78, 8.41], [10.21, 1.19, 8.71], [3.49, 10.09, 5.5], [7.6, 0.01, 5.25], [0.87, 5.14, 6.52], [5.03, 7.91, 8.58], [7.24, 7.13, 9.58], [9.07, 5.87, 2.83], [8.64, 3.22, 9.9], [4.47, 4.26, 0.63], [3.33, 6.64, 1.94], [1.19, 0.6, 5.24], [5.27, 7.54, 5.95], [8.66, 6.11, 6.69], [6.98, 5.05, 4.9], [6.25, 2.58, 1.09], [9.59, 9.29, 5.25], [1.07, 1.56, 0.43], [7.05, 1.61, 3.37], [10.36, 9.59, 7.44], [2.81, 4.36, 2.79], [7.64, 8.48, 7.08], [9.39, 8.26, 0.71], [10.09, 8.18, 3.05], [1.46, 8.72, 5.19], [1.62, 2.85, 7.76], [5.11, 3.52, 3.37], [0.93, 2.3, 2.83], [9.56, 1.01, 3.98], [7.36, 7.61, 1.98], [3.45, 8.28, 3.82], [8.03, 2.55, 5.64], [6.59, 4.57, 10.03], [9.6, 3.42, 7.5], [5.37, 1.24, 5.02]], "P": [[0.28, 3.23, 9.6], [2.96, 2.18, 1.69], [6.39, 9.8, 8.72], [8.15, 3.91, 1.42], [3.84, 8.49, 10.51], [6.56, 0.35, 1.54], [4.66, 5.38, 5.52], [0.72, 7.19, 10.07], [3.28, 8.32, 6.91], [9.4, 4.72, 5.22], [1.51, 6.99, 3.37], [9.75, 1.14, 6.41], [9.5, 0.23, 0.12], [1.97, 0.78, 8.85], [4.92, 5.79, 9.25], [8.3, 5.17, 8.61]]}}, "density": {"method": "The volume that VASP's r²SCAN gave after the learned potential's quench.", "known_error": "Against 31 measured amorphous metals it was 3% high on average, and its root-mean-square error in a change was 9%.", "g_per_cm3": 7.01}}